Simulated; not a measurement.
{"formula": "Mg4TeSe3", "space_group": "R3m", "property": "point defect", "of": {"defect": "F on Se's site", "site": ["Se", "3a", 0, 0, 0.8078]}, "method": {"name": "r²SCAN+rVV10 supercell at one k-point, searched from several starting structures in PBEsol, corrected for its size, and set against HSE06's band edges", "program": "VASP 6.6.1, with our DFT code for the band edges and the permittivity, and pydefect 0.10.1 for the correction", "known_error": "Twenty donors' levels were 0.15 eV from measured ones on average, but the seven deeper than 0.1 eV were 0.4 off and the worst 1.4; formation energies were 0.5 eV off for Schottky and Frenkel pairs, nearly all in halides, and a like calculation of neutral oxygen vacancies was 0.8 eV off."}, "notes": ["F₂ is taken as no richer than at 1000 K and 1 bar, and all else is at 0 K.", "The remaining notes are on the crystal's structure and ground state.", "The gap in r²SCAN+rVV10 is typically 20 to 30% too narrow, by our tests.", "With spin–orbit coupling a gap in r²SCAN+rVV10 is usually too narrow, so it needn't be nearer the real one than the gap without."], "caution": "Some of these results are doubtful; see the notes after them.", "structure": {"cell": {"a": 4.278, "c": 42.023}, "sites": [["Mg", "3a", 0, 0, 0], ["Mg", "3a", 0, 0, 0.2403], ["Mg", "3a", 0, 0, 0.4936], ["Mg", "3a", 0, 0, 0.7467], ["Te", "3a", 0, 0, 0.3065], ["Se", "3a", 0, 0, 0.0611], ["Se", "3a", 0, 0, 0.5547], ["Se", "3a", 0, 0, 0.8078]], "relaxed_in": "r²SCAN+rVV10", "starting_structure": "a calculated one, made by putting other elements into a structure from the Materials Project or the Crystallography Open Database and relaxing it with the learned potential PET-OMat"}, "values": {"host_band_gap_eV": 2.46, "stable_charges": [1, 0, -1], "transition_levels": [{"charges": "+1/0", "above_valence_band_eV": 1.84, "below_conduction_band_eV": 0.61}, {"charges": "0/-1", "above_valence_band_eV": 2.11, "below_conduction_band_eV": 0.34}], "formation_energy_with_fermi_level_at_valence_band_top_eV": {"+1": 0.24, "0": 2.08, "-1": 4.2}, "formation_energy_with_fermi_level_in_mid_gap_eV": 1.47, "growth_for_these_energies": {"favours_the_defect": "most", "chemical_potentials_from_elements_at_0_K_eV": {"F": -5.81, "Se": -2.95}, "in_equilibrium_with": ["the phases into which the crystal would decompose, in its place", "elemental Mg", "solid MgSe from the Materials Project", "solid MgF₂ from the Materials Project"]}, "unpaired_electrons": {"+1": 0, "0": 1, "-1": 0}, "capture_of_a_carrier": {"charge_before": 0, "captures": "hole", "zero_phonon_line_eV": 1.84, "relaxation_energy_eV": 1.11, "mean_phonon_energy_meV": 25, "huang_rhys_factor": 44.1, "classical_barrier_to_nonradiative_capture_eV": 0.12, "emission_peak_if_radiative_eV": 0.74, "emission_width_at_300_K_eV": 0.58}}, "ground_state": {"method": "r²SCAN+rVV10", "program": "our DFT code", "energy_above_hull_meV_per_atom": 37, "magnetic_order": "none"}, "notes_on_the_results": {"notes": ["Charges from +1 to −1 were calculated, in a supercell of 56 atoms whose images lie 11.3 Å apart. There, at one mean-value k-point, away from Γ, VASP relaxed 14 defect structures with PBEsol, and then, with r²SCAN+rVV10, the best at each charge that the defect held. A relaxation stops, often at its first step in the second functional, once it is predicted to gain under 4 meV more in the first or 8 meV in the second, and that gain is counted. One that runs out of steps may have up to 50 meV left. The size correction (after Kumagai and Oba) uses a static permittivity of 6.9. Of three sites it is on the one that is lowest at a charge of +1, by 0.02 and 0.15 eV in PBEsol. Its other charges were started only there, and on another site its levels may differ.", "Aligned by the mean electrostatic potential, HSE06's valence-band top lies 0.28 eV below r²SCAN+rVV10's, and its conduction-band bottom 0.03 eV above r²SCAN+rVV10's, whose gap is 2.15 eV with the supercell's settings. These values leave out spin–orbit coupling, which narrows the ground state's gap by 0.27 eV. Unless it is said below, a deep level stays put while those edges move, so its depth changes by that edge's shift.", "At a charge of +1, it has 2 Mg at 1.94 Å, where Se had 4 Mg at 2.57 to 2.60 Å (of which 2 Mg are now 3.79 to 3.84 Å away), and lies 0.9 Å off the site. At a charge of 0, with one unpaired electron and 53% of the atoms' spin on two Mg, one F and one Se, it has 2 Mg at 1.92 Å, where Se had 4 Mg at 2.57 to 2.60 Å (of which 2 Mg are now 3.36 to 3.39 Å away), and lies 1.1 Å off the site. At a charge of −1, it has 2 Mg at 1.90 Å, where Se had 4 Mg at 2.57 to 2.60 Å (of which 2 Mg are now 3.46 to 3.63 Å away), and lies 1.7 Å off the site.", "These energies put the crystal 37 meV per atom above its competing phases of other formulas, so it is taken as level with them, which narrows the chemical potentials' range or fixes them.", "At a charge of 0 the defect can capture a hole from the valence-band top, which frees 1.84 eV. The atoms then move, by 6.5 amu^½ Å in mass-weighted distance, and give 1.11 eV to phonons, so the emission peaks at 0.74 eV. Of that relaxation, 0.15 eV is the correction for the cell's size, mostly for the ions' polarisation beyond it. The motion and its forces are only those within the cell. By the forces that set off that motion, the phonons' mean energy is 25 meV, and so the Huang–Rhys factor is 44. That makes the band 0.39 eV wide at half its height in the cold, and 0.58 eV at 300 K. The two states' parabolas cross 0.12 eV up, which is the classical barrier to capture without light. Any error in HSE06's gap passes into these energies. Stiff modes rule the phonons' mean energy, so the Huang–Rhys factor is a lower bound. In our tests in GaN, this method's emission peaks were 0.15 to 0.9 eV too low.", "Only the nearest neighbours are listed, so longer bonds may be left out. HSE06 often makes so wide a gap too narrow, by a few tenths of an eV or, in the widest, by over 2 eV, so levels may lie further from one edge or both than is given, and one just inside the true gap may be missed. The edges' error also passes into the formation energies of charged states, and of those with a shallow or localised carrier."]}, "run_times": {"this_property": ["Our DFT code, r²SCAN single point, 2 runs (8 atoms): 5 s (49 k-points) and 6 s (196 k-points) on 4 vCPUs (AMD EPYC 9R45).", "Our DFT code, r²SCAN single point with band energies, 3 runs (8 atoms): from 6 s (49 k-points, bands at 8 k-points) to 15 s (49 k-points, bands at 41 k-points) on 4 vCPUs, summing to 30 s.", "Our DFT code, HSE06 single point with band energies (8 atoms, 49 k-points, bands at 1 k-point): 48 s on 16 vCPUs (Intel Xeon).", "Our DFT code, r²SCAN DFPT Γ-point phonons, permittivity and Born charges with their ground state (8 atoms, 100 k-points, further k-points of its own for the field's response): 5 s on one H100 GPU.", "pydefect, finite-size charge corrections, 15 runs: 1 to 3 s each on 4 vCPUs (AMD EPYC), summing to 31 s.", "Its runs, timed or not, include those on the perfect crystal, and any on an element, but not those behind its hull of competing phases."]}}